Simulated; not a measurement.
{"formula": "Rb6AuBr2Cl3", "space_group": "C2/m", "property": "spin–orbit splittings at the band edges", "method": {"name": "r²SCAN with spin–orbit coupling", "program": "dft", "known_error": "In our tests on 11 semiconductors with no atom heavier than tellurium, r²SCAN's split-off energies were typically 5% under the measured ones (in Carrier and Wei, arXiv:cond-mat/0403409), while its gaps are usually too narrow, and its spin splittings have had only one test against measurement (Sakano et al., arXiv:1205.3005)."}, "notes": ["The bands, and so the gap, were made self-consistent with spin–orbit coupling, with no atom moved.", "The crystal has an inversion, which with time reversal keeps every level twofold, so no band's spins are split.", "The ground state's gap with the coupling is from another run, whose band edges were sought in another way.", "Coordinates of k are in the reciprocal axes of the conventional cell.", "The remaining notes are on the crystal's structure and ground state.", "In our tests on compounds of Rh, Ir, Pd, Pt or Au with oxygen or a halogen, the gap in r²SCAN+rVV10 was typically 30 to 50% narrower than HSE06's, which may itself be too wide."], "values": {"r²SCAN_gap_without_the_coupling_eV": 3.83, "r²SCAN_gap_with_the_coupling_eV": 3.74, "valence_top_at": "zone-boundary point k = (0.5, 0.5, −0.5)", "conduction_bottom_at": "zone-boundary point k = (0.5, 0.5, −0.5)", "valence_spin_splitting_meV": 0, "valence_spin_splitting_coefficient_α_eV_Å": 0, "conduction_spin_splitting_meV": 0, "conduction_spin_splitting_coefficient_α_eV_Å": 0}, "structure": {"cell": {"a": 20.662, "b": 4.72, "c": 9.5, "beta": 103.52}, "sites": [["Rb", "4i", 0.1641, 0, 0.5895], ["Rb", "4i", 0.1697, 0, 0.0761], ["Rb", "4i", 0.4971, 0, 0.2585], ["Au", "2a", 0, 0, 0], ["Br", "4i", 0.3336, 0, 0.6675], ["Cl", "2c", 0, 0, 0.5], ["Cl", "4i", 0.3333, 0, 0.1674]], "relaxed_in": "r²SCAN+rVV10", "starting_structure": "a calculated one from the Alexandria database"}, "ground_state": {"method": "r²SCAN+rVV10", "program": "dft", "energy_above_hull_meV_per_atom": 27, "magnetic_order": "none"}, "notes_on_the_results": {"notes": ["Without the coupling, neither edge is a threefold level that lies clear of the other bands, so no split-off energy is given."]}, "run_times": {"this_property": ["r²SCAN single point, 2 runs (12 atoms): 13 s (24 k-points) and 18 s (96 k-points) on 4 vCPUs.", "r²SCAN single point with band energies, 3 runs (12 atoms, 24 k-points): from 12 s (bands at 64 k-points) to 17 s (bands at 56 k-points) on 16 vCPUs (Intel Xeon), summing to 44 s.", "r²SCAN single point with band energies (12 atoms, 24 k-points, bands at 15 k-points): 14 s on 4 vCPUs (Intel Xeon).", "r²SCAN+SOC single point with band energies (12 atoms, 24 k-points, with a search for the band edges over many further k-points): 24 s on 16 vCPUs (Intel Xeon).", "Together these used 21 vCPU-minutes."]}}